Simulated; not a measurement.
{"formula": "RaCrF4", "space_group": "I4/mcm", "property": "Bader charges", "method": {"name": "r²SCAN+U (U = 1 eV on Cr), with Bader's analysis of the density", "program": "our DFT code", "known_error": "In our tests on over 100 crystals, our DFT code's and VASP's mean charges of an element differed by 0.01 e in the median, and by about 0.3 e at most, in perchlorates, where our DFT code's match a calculation with all the electrons."}, "notes": ["A Bader charge is not an oxidation state: in a salt it's usually smaller, and in an alloy it also counts how the atoms share the space.", "Our own script averages the atoms' charges, and gives any maximum of the density on a bond between two like atoms of a non-metal or metalloid to those atoms.", "The values leave out spin–orbit coupling.", "The remaining notes are on the crystal's structure and ground state.", "Nearly all the compounds of Ra from which the hull is built are copies of like elements' compounds, so a missing competing phase is likelier than usual.", "In our tests on five chlorides and bromides, the gap in r²SCAN with a U was up to 1.5 eV too narrow. We have tested no fluoride, whose gap may be several eV too narrow.", "r²SCAN+U can choose the wrong magnetic order, or give one to a crystal that really has none."], "caution": "The crystal's structure or ground state is in some doubt; see the notes after the results.", "values": {"mean_charges_e": {"Ra": 1.78, "Cr": 1.55, "F": -0.83}, "mean_basin_volumes_Å3": {"Ra": 27.6, "Cr": 14.0, "F": 16.4}}, "structure": {"cell": {"a": 6.179, "c": 11.374}, "sites": [["Ra", "4a", 0, 0, 0.25], ["Cr", "4d", 0, 0.5, 0], ["F", "16l", 0.1605, 0.6605, 0.1204]], "relaxed_in": "r²SCAN+U (U = 1 eV on Cr)", "starting_structure": "a calculated one, made by putting other elements into a structure from the Materials Project or the Crystallography Open Database, with its cell estimated from like compounds, by learned potentials and a fit to DFT's volumes"}, "ground_state": {"method": "r²SCAN+U", "program": "our DFT code", "energy_above_hull_meV_per_atom": 68, "magnetic_order": "antiferromagnetic", "kind_of_order_is_decided_in_this_method": false}, "notes_on_the_results": {"notes": ["The remaining notes are on the crystal's structure and ground state.", "The lowest calculated mixture of competing phases rests on the fitted energy of Cr, with which that metal's compounds are usually off by 0.1 eV for each of its atoms, and seldom by over 0.3. Alloys and other metal-rich compounds of Cr are left out in r²SCAN+U, and one of them might lower the mixture.", "The magnetic order is undecided, since the lowest states are too close to rank with confidence.", "The gap depends on the order: in r²SCAN+U and on the same k-points, another state, with a net moment of 4.0 μB per formula unit, has a gap that is 0.31 eV narrower."]}, "run_times": {"this_property": ["Our DFT code, r²SCAN+U single point with Bader charges (12 atoms, 200 k-points, spin-polarised): 14 s on 16 vCPUs (AMD EPYC)."]}}